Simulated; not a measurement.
{"material": "amorphous SiO₂/largely crystalline HfO₂ with an oxide layer of 75% V and 25% Y", "family": "dipole layers between amorphous silica and largely crystalline hafnia", "design": {"dopant": "V", "codopant": "Y", "share": 25}, "added_cations_1e14_per_cm2": {"V": 5.44, "Y": 1.81}, "method": "Learned potentials made this structure. NEP89 quenched the two films, and PET-MAD relaxed them, and then, with every mass set to 25 u, melted the middle of the stack at 5000 K, held it at 3200 K for 4.5 ps, cooled it to 1400 K in 9 ps and then to 100 K, and relaxed it. r²SCAN at 500 eV (PAW, Γ point, dipole correction) then relaxed it for up to 12 steps, towards 0.12 eV/Å. Atoms tagged 0 stayed where the potentials put them, and those tagged 2 moved as one body. The undoped stacks' and crystalline oxides' values were calculated beforehand in the DFT code, with the same PAW files. A threshold shift is the vacuum step of a blank, which is the same stack with a layer of HfO₂, less this stack's.", "check_against_measurements": "This method missed its check: for six elements, differences between mean shifts were 0.32 V off, where 0.25 was allowed and predicting no change gives 0.44. That supports a large change's direction, and not its size. The other quantities are unchecked. No measured shift was compared for V. Measured with Y alone, in other stacks: −0.14 V for 0.1 nm of its oxide, and −0.22 V for 0.7 nm (Zheng et al., IEEE Transactions on Electron Devices, 2022).", "limits": "There is no silicon channel, gate metal or fixed charge, and the layer was put at the interface by hand. The potentials have no explicit long-range electrostatics. PET-MAD's energies favour large dipoles more than r²SCAN's do, so it probably exaggerates differences between layers. The slab's free faces can set its gap. The melt's height is fixed by an assumed volume for each oxide, which the added thickness mostly repeats.", "note": "This is one small glass. Its step scatters from glass to glass by 0.6 to 1.2 V, depending on the layer, so only the mean of many is a prediction. A state's shares are as the DFT code divides it among the atoms, and another division would give other shares.", "zero_of_the_shifts": "The blank only adds HfO₂ to HfO₂, which should shift nothing, yet its vacuum step lies 0.26 ± 0.05 V from that of the stack with no layer, for an unknown cause. So the zero of these shifts is unsure by about that much, and those from the blank were mostly more negative than the measured ones.", "threshold_shift_of_all_cells_V": {"mean": -0.318, "standard_error": 0.074, "cells": 126, "mean_from_the_stack_with_no_layer": -0.05}, "r2SCAN": {"vacuum_step_hafnia_less_silica_eV": -1.979, "slab_gap_eV": 2.466, "highest_filled_state_shares": {"Si": 0.0, "O": 0.96, "Hf": 0.01, "V": 0.02, "Y": 0.01}, "lowest_empty_state_shares": {"Si": 0.0, "O": 0.29, "Hf": 0.03, "V": 0.68, "Y": 0.0}, "threshold_shift_V": 0.506, "largest_force_left_eV_per_angstrom": 0.098, "dopants": {"V": {"effective_coordination_number": 3.72, "oxygen_bond_angstrom": 1.714, "share_of_its_oxygens_on_Si": 0.13, "share_of_its_oxygens_on_Hf": 0.61}, "Y": {"effective_coordination_number": 4.96, "oxygen_bond_angstrom": 2.227, "share_of_its_oxygens_on_Si": 0.1, "share_of_its_oxygens_on_Hf": 0.8}}, "Si_O_Si_bridges": 46, "oxygens_on_one_Si": 4, "O_O_bonds": 0}, "structure_from_the_learned_potentials": {"cell_angstrom": [10.5, 10.5, 30.0], "elements": "Si Si O O O O O Si O O Si O O O Si O O O Si O O Si Si O O O O Si O O O O Si O Si O Si O Si O O O O O Si O Si Si Si O O Si Si O O O O O O Si O O O O O Si O Si Si O Si O O O O Hf O Hf Hf Hf O O O O O O Hf Hf Hf O O O Hf Hf Hf O O O O O Hf O O O O Hf Hf O O Hf O Hf O O O Hf Hf O O O Hf Hf O O Hf O Hf Hf O Hf O Hf O O O O O O O O O O O O V O O O Y O O V O O Y O V O O V V O O V O O O O O O", "tags": "00011101010000001100100100011011000111101101111110000000010110110001011022212212211211211212211211212222111122221212121212111122212211111111222211111111111111111111111111", "positions_angstrom": [[7.484, 8.54, 6.283], [7.099, 0.85, 6.272], [1.597, 6.34, 5.941], [5.609, 8.637, 11.701], [6.518, 2.897, 11.296], [8.179, 9.533, 11.554], [4.735, 9.194, 8.95], [1.613, 7.974, 11.118], [6.748, 2.186, 5.405], [9.135, 0.645, 18.95], [2.865, 2.581, 6.408], [6.34, 3.605, 7.516], [8.898, 7.745, 6.33], [1.711, 3.65, 5.971], [1.023, 4.974, 6.582], [5.766, 0.5, 7.171], [2.686, 4.896, 12.964], [8.063, 4.913, 12.006], [5.43, 6.338, 6.047], [4.28, 2.982, 5.768], [10.346, 0.628, 11.23], [6.027, 9.98, 8.422], [9.657, 0.68, 8.102], [9.989, 3.088, 11.474], [5.428, 6.012, 7.662], [2.886, 7.628, 7.898], [1.308, 4.886, 8.184], [3.828, 4.239, 12.048], [1.621, 6.572, 10.308], [9.919, 5.189, 6.391], [6.647, 0.015, 9.804], [0.094, 5.326, 12.809], [6.574, 5.019, 8.299], [10.076, 2.051, 8.896], [5.82, 3.424, 5.975], [1.746, 2.178, 10.288], [6.606, 9.903, 11.323], [4.207, 2.713, 12.536], [1.344, 5.198, 13.894], [6.456, 7.503, 5.617], [4.375, 1.669, 10.167], [9.945, 5.226, 10.186], [7.07, 8.876, 7.831], [1.547, 6.658, 14.681], [6.618, 4.506, 11.384], [6.503, 5.024, 9.869], [9.652, 4.659, 11.677], [5.244, 1.923, 11.55], [9.615, 9.759, 10.797], [3.097, 2.569, 8.008], [2.08, 8.963, 5.812], [1.762, 10.338, 6.642], [2.645, 7.499, 6.293], [8.332, 1.097, 7.292], [2.472, 10.2, 8.086], [7.482, 9.965, 5.471], [10.321, 6.966, 8.341], [2.489, 9.009, 10.254], [4.007, 6.961, 5.604], [0.596, 5.886, 9.277], [5.925, 0.604, 12.176], [2.395, 1.121, 5.887], [9.451, 9.955, 9.176], [3.451, 4.077, 10.434], [0.201, 0.15, 6.971], [9.241, 6.435, 7.22], [7.943, 5.784, 7.911], [0.156, 2.022, 10.461], [3.154, 8.936, 8.82], [0.089, 8.522, 11.246], [3.154, 2.643, 9.65], [5.884, 4.93, 5.319], [5.623, 4.187, 22.664], [5.625, 7.688, 22.658], [8.15, 0.694, 22.859], [0.028, 7.753, 20.632], [8.147, 7.692, 22.856], [4.366, 0.687, 24.242], [5.276, 0.67, 20.593], [9.616, 4.19, 24.254], [2.896, 7.684, 22.849], [4.155, 2.318, 20.524], [4.085, 9.5, 20.739], [0.376, 0.7, 22.66], [9.254, 5.654, 16.508], [7.24, 6.15, 18.218], [4.368, 4.185, 24.247], [7.954, 2.424, 19.29], [2.576, 9.365, 19.158], [5.656, 2.439, 24.622], [8.851, 4.336, 19.232], [0.372, 4.187, 22.671], [9.616, 7.69, 24.243], [8.496, 7.328, 16.932], [0.117, 4.092, 20.562], [3.217, 2.433, 24.676], [9.532, 5.969, 20.864], [9.483, 9.484, 20.849], [0.408, 9.442, 24.605], [9.424, 2.411, 20.71], [1.784, 9.438, 23.138], [0.374, 7.686, 22.66], [2.9, 0.69, 22.851], [3.217, 9.435, 24.663], [6.401, 3.789, 16.109], [0.19, 0.737, 20.51], [5.16, 4.113, 20.508], [3.766, 7.655, 19.0], [8.466, 5.945, 24.675], [9.62, 0.691, 24.245], [5.627, 0.697, 22.662], [1.78, 2.437, 23.15], [1.234, 7.783, 19.115], [5.656, 9.438, 24.609], [3.762, 4.388, 18.972], [7.032, 5.94, 23.147], [5.72, 10.056, 17.421], [8.148, 4.191, 22.868], [4.304, 5.977, 20.777], [3.218, 5.94, 24.673], [5.186, 7.809, 20.494], [7.035, 9.442, 23.146], [1.437, 2.438, 21.001], [1.036, 4.075, 14.985], [7.992, 9.516, 19.466], [6.704, 2.468, 21.013], [4.365, 7.685, 24.237], [1.78, 5.935, 23.15], [8.469, 9.441, 24.674], [2.623, 6.02, 19.209], [0.407, 5.942, 24.621], [7.032, 2.441, 23.152], [4.122, 0.248, 18.485], [4.739, 5.802, 16.649], [6.712, 9.461, 21.08], [6.73, 0.861, 16.257], [1.53, 5.819, 20.914], [6.638, 0.716, 19.059], [1.497, 9.478, 20.991], [6.224, 3.658, 18.791], [8.468, 2.44, 24.681], [5.656, 5.939, 24.614], [0.408, 2.437, 24.624], [2.897, 4.186, 22.865], [5.331, 7.095, 15.673], [8.902, 7.611, 19.138], [1.448, 0.58, 18.922], [6.176, 8.575, 18.846], [2.804, 2.375, 18.759], [2.334, 8.611, 16.857], [7.009, 7.16, 15.558], [8.096, 5.887, 19.636], [4.056, 9.661, 13.676], [4.704, 7.101, 14.054], [10.436, 4.04, 16.804], [4.119, 2.826, 16.948], [8.416, 0.776, 16.729], [1.634, 5.994, 17.319], [2.58, 7.829, 12.408], [1.348, 7.392, 16.313], [4.235, 8.341, 12.86], [9.379, 0.546, 15.511], [4.932, 8.63, 16.277], [5.276, 4.032, 17.181], [5.266, 5.061, 12.131], [7.934, 9.481, 17.34], [10.283, 8.102, 16.439], [8.749, 2.467, 17.298], [6.835, 5.907, 20.85], [1.051, 3.883, 18.788]]}, "structure_after_r2SCAN": {"cell_angstrom": [10.5, 10.5, 30.0], "elements": "Si Si O O O O O Si O O Si O O O Si O O O Si O O Si Si O O O O Si O O O O Si O Si O Si O Si O O O O O Si O Si Si Si O O Si Si O O O O O O Si O O O O O Si O Si Si O Si O O O O Hf O Hf Hf Hf O O O O O O Hf Hf Hf O O O Hf Hf Hf O O O O O Hf O O O O Hf Hf O O Hf O Hf O O O Hf Hf O O O Hf Hf O O Hf O Hf Hf O Hf O Hf O O O O O O O O O O O O V O O O Y O O V O O Y O V O O V V O O V O O O O O O", "tags": "00011101010000001100100100011011000111101101111110000000010110110001011022212212211211211212211211212222111122221212121212111122212211111111222211111111111111111111111111", "positions_angstrom": [[7.484, 8.54, 6.283], [7.099, 0.85, 6.272], [1.597, 6.34, 5.941], [5.637, 8.511, 11.613], [6.552, 2.742, 11.192], [8.202, 9.43, 11.53], [4.735, 9.194, 8.95], [1.634, 7.933, 11.114], [6.748, 2.186, 5.405], [9.304, 0.123, 18.858], [2.865, 2.581, 6.408], [6.34, 3.605, 7.516], [8.898, 7.745, 6.33], [1.711, 3.65, 5.971], [1.023, 4.974, 6.582], [5.766, 0.5, 7.171], [2.715, 4.725, 12.839], [8.094, 4.741, 11.991], [5.43, 6.338, 6.047], [4.28, 2.982, 5.768], [10.333, 0.586, 11.23], [6.027, 9.98, 8.422], [9.657, 0.68, 8.102], [10.104, 3.048, 11.455], [5.428, 6.012, 7.662], [2.886, 7.628, 7.898], [1.308, 4.886, 8.184], [3.89, 4.068, 11.987], [1.634, 6.534, 10.306], [9.919, 5.189, 6.391], [6.676, -0.021, 9.806], [0.109, 5.272, 12.775], [6.574, 5.019, 8.299], [10.076, 2.051, 8.896], [5.82, 3.424, 5.975], [1.791, 2.033, 10.268], [6.634, 9.793, 11.292], [4.251, 2.548, 12.484], [1.391, 4.98, 13.768], [6.456, 7.503, 5.617], [4.396, 1.518, 10.114], [9.937, 5.209, 10.17], [7.07, 8.876, 7.831], [1.681, 6.399, 14.579], [6.663, 4.346, 11.337], [6.533, 4.965, 9.868], [9.68, 4.589, 11.64], [5.282, 1.77, 11.486], [9.63, 9.71, 10.779], [3.097, 2.569, 8.008], [2.08, 8.963, 5.812], [1.762, 10.338, 6.642], [2.645, 7.499, 6.293], [8.332, 1.097, 7.292], [2.472, 10.2, 8.086], [7.482, 9.965, 5.471], [10.321, 6.966, 8.341], [2.508, 8.976, 10.263], [4.007, 6.961, 5.604], [0.592, 5.878, 9.27], [5.935, 0.465, 12.169], [2.395, 1.121, 5.887], [9.466, 9.94, 9.164], [3.518, 3.944, 10.383], [0.201, 0.15, 6.971], [9.241, 6.435, 7.22], [7.943, 5.784, 7.911], [0.198, 1.954, 10.441], [3.154, 8.936, 8.82], [0.114, 8.484, 11.233], [3.187, 2.52, 9.624], [5.884, 4.93, 5.319], [5.78, 3.63, 22.352], [5.783, 7.131, 22.345], [8.308, 0.137, 22.546], [0.176, 7.183, 20.317], [8.305, 7.135, 22.543], [4.524, 0.13, 23.929], [5.442, 0.138, 20.277], [9.774, 3.633, 23.941], [3.054, 7.127, 22.536], [4.337, 1.791, 20.228], [4.26, 8.961, 20.478], [0.533, 0.143, 22.347], [9.442, 5.159, 16.226], [7.375, 5.637, 17.87], [4.525, 3.628, 23.934], [8.13, 1.84, 18.978], [2.721, 8.842, 18.888], [5.814, 1.882, 24.309], [9.044, 3.764, 18.785], [0.53, 3.631, 22.358], [9.774, 7.134, 23.93], [8.638, 6.81, 16.595], [0.296, 3.547, 20.23], [3.374, 1.876, 24.363], [9.672, 5.392, 20.496], [9.626, 8.875, 20.573], [0.566, 8.885, 24.292], [9.582, 1.939, 20.438], [1.942, 8.881, 22.824], [0.532, 7.129, 22.347], [3.058, 0.134, 22.538], [3.375, 8.878, 24.35], [6.589, 3.118, 15.75], [0.328, 0.189, 20.243], [5.353, 3.58, 20.178], [3.942, 7.14, 18.723], [8.624, 5.389, 24.362], [9.777, 0.134, 23.932], [5.785, 0.141, 22.35], [1.938, 1.881, 22.837], [1.39, 7.239, 18.805], [5.813, 8.882, 24.296], [3.955, 3.849, 18.66], [7.19, 5.383, 22.834], [5.784, 9.503, 17.145], [8.305, 3.634, 22.555], [4.5, 5.445, 20.475], [3.375, 5.383, 24.36], [5.361, 7.299, 20.186], [7.192, 8.885, 22.833], [1.61, 1.911, 20.681], [1.093, 3.757, 14.749], [8.173, 8.982, 19.147], [6.883, 1.892, 20.682], [4.523, 7.128, 23.924], [1.938, 5.378, 22.837], [8.627, 8.884, 24.361], [2.84, 5.489, 18.938], [0.564, 5.385, 24.308], [7.19, 1.884, 22.839], [4.269, -0.277, 18.264], [4.954, 5.145, 16.221], [6.892, 8.927, 20.758], [6.554, 0.279, 15.803], [1.695, 5.276, 20.613], [6.792, 0.169, 18.709], [1.641, 8.911, 20.698], [6.415, 3.099, 18.446], [8.626, 1.883, 24.368], [5.814, 5.382, 24.301], [0.566, 1.88, 24.311], [3.054, 3.63, 22.552], [5.51, 6.521, 15.34], [9.045, 7.056, 18.796], [1.594, 0.049, 18.667], [6.37, 8.041, 18.531], [2.949, 1.84, 18.488], [2.504, 8.294, 16.7], [7.189, 6.643, 15.172], [8.263, 5.297, 19.256], [4.257, 9.367, 13.785], [4.781, 6.768, 13.789], [10.483, 3.433, 16.504], [4.313, 2.203, 16.679], [8.268, 0.22, 16.04], [1.942, 5.548, 17.057], [2.594, 7.796, 12.413], [1.526, 7.015, 16.229], [4.306, 8.162, 12.792], [9.029, 0.06, 14.669], [5.079, 7.943, 16.122], [5.472, 3.413, 16.827], [5.325, 4.864, 12.114], [8.073, 9.068, 16.934], [10.431, 7.661, 16.327], [8.833, 1.704, 16.888], [7.029, 5.252, 20.491], [1.203, 3.335, 18.432]]}, "run_times": ["melt and quench of 2 cells with the learned potential PET-MAD, 64 runs (170 atoms): 2,615 to 6,395 s each on 4 vCPUs (AMD EPYC, Intel Xeon).", "r²SCAN relaxation, 128 runs (170 atoms): 99 to 728 s each on 16 vCPUs (AMD EPYC, Intel Xeon).", "HSE06 single point, 4 runs (170 atoms): 606 to 1,028 s each on 16 vCPUs (AMD EPYC, Intel Xeon)."]}